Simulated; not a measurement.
{"formula": "RaNi4O8", "space_group": "R-3m", "property": "electric field gradients and quadrupole couplings", "method": {"name": "r²SCAN+U (U = 2.4 eV on Ni)", "program": "our DFT code", "known_error": "In our tests on 74 crystals, none a known magnet or with a U, 83 quadrupole couplings lay typically 10% from the measured ones, but small ones can be far off, and in four salts with nearly degenerate d orbitals Fe's Mössbauer splittings were mostly 1.6 to 3 times too large."}, "notes": ["The gradients are for atoms at rest. Vzz is the tensor's principal value of largest size. A coupling is the size of eQVzz/h, for the isotope's tabulated quadrupole moment Q (Stone, IAEA, INDC(NDS)-0833, 2021). A site's number counts its element's sites in the structure's order.", "We haven't compared a gradient at Ra with measurement, so the known error doesn't cover it.", "The gradients are those of the magnetic state, whose order, uneven filling of the orbitals or slight distortion can give a site a gradient or an asymmetry that the structure's symmetry forbids. Where it makes a site's atoms differ, the largest is given. An NQR line leaves out the hyperfine field of that order, which would split it.", "The values leave out spin–orbit coupling.", "The remaining notes are on the crystal's structure and ground state.", "Rough estimates, from structures that learned potentials relaxed, put some other structures of this formula higher, and DFT didn't calculate them.", "Nearly all the compounds of Ra from which the hull is built are copies of like elements' compounds, so a missing competing phase is likelier than usual.", "In our tests on oxides of divalent Mn or Ni, the gap in r²SCAN with a U was mostly too narrow, by up to 1.8 eV.", "r²SCAN+U can choose the wrong magnetic order, or give one to a crystal that really has none."], "caution": "Some of these results are doubtful; see the notes after them.", "structure": {"cell": {"a": 5.678, "c": 19.642}, "sites": [["Ra", "3a", 0, 0, 0], ["Ni", "3b", 0, 0, 0.5], ["Ni", "9d", 0.5, 0, 0.5], ["O", "6c", 0, 0, 0.2155], ["O", "18h", 0.1566, 0.8434, 0.1166]], "relaxed_in": "r²SCAN+U (U = 2.4 eV on Ni)", "starting_structure": "a guess, made by putting other elements into another crystal's structure, with its cell estimated from like compounds, by learned potentials and a fit to DFT's volumes"}, "values": {"sites": {"Ra": {"Vzz_1e21_V_per_m2": -86.4, "asymmetry": 0.0}, "Ni1": {"Vzz_1e21_V_per_m2": 1.19, "asymmetry": 0.01, "isotope": "61Ni", "quadrupole_coupling_size_MHz": 4.66, "highest_NQR_line_MHz": 2.33}, "Ni2": {"Vzz_1e21_V_per_m2": 4.69, "asymmetry": 0.08, "isotope": "61Ni", "quadrupole_coupling_size_MHz": 18.4, "highest_NQR_line_MHz": 9.19}, "O1": {"Vzz_1e21_V_per_m2": -4.29, "asymmetry": 0.0, "Vzz_axis": "along c", "isotope": "17O", "quadrupole_coupling_size_MHz": 2.66, "highest_NQR_line_MHz": 0.797}, "O2": {"Vzz_1e21_V_per_m2": -10.9, "asymmetry": 0.35, "Vzz_axis": "towards a neighbouring Ni", "isotope": "17O", "quadrupole_coupling_size_MHz": 6.73, "highest_NQR_line_MHz": 1.97}}}, "ground_state": {"method": "r²SCAN+U", "program": "our DFT code", "energy_above_hull_meV_per_atom": 50, "magnetic_order": "antiferromagnetic"}, "notes_on_the_results": {"notes": ["By Löwdin's projections, O1's p orbital along the axis of Vzz holds 1.68 electrons, and the two across it 1.58 each on average; O2's p orbital along the axis of Vzz holds 1.83 electrons, and the two across it 1.56 each on average. These counts move charge from anions to cations, so they compare only between sites with like neighbours, and to about 0.03 electron. In our tests such counts followed large changes of a gradient, but not always those of about 10%.", "The gradient at Ni1 and Ni2 is less sure than the known error says. In our repeats of gradients over 0.3 × 10²¹ V/m² that passed our other checks, our DFT code's and VASP's sizes differed by over a quarter at 17 of 48 sites of Ni and 12 of 44 of Ir, against 4% of all others.", "The remaining notes are on the crystal's structure and ground state.", "The electrons with a U may settle in several states, and this is the lowest that a search found in this cell."]}, "run_times": {"this_property": ["Our DFT code, r²SCAN+U single point with electric field gradients (26 atoms, 128 k-points, spin-polarised): 2.4 min on 16 vCPUs (Intel Xeon).", "Our DFT code, r²SCAN+U single point (26 atoms, 128 k-points, spin-polarised): 2.4 min on 16 vCPUs (Intel Xeon).", "Together these used 76 vCPU-minutes."]}}